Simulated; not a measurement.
{"material": "amorphous Be₀.₆Ge₀.₄O₁.₂N₀.₁₃ on InAs", "family": "amorphous insulators on silicon, germanium and other cubic channels", "design": {"channel": "InAs", "host": "Be", "guest": "Ge", "share": 0.4, "nitrogen": 0.1}, "what": "band alignment of amorphous Be₀.₆Ge₀.₄O₁.₂N₀.₁₃ and InAs(001), as the mean of 10 stacks", "method": "A stack is periodic, with two abrupt interfaces on InAs(001), and has no native oxide, interlayer, hydrogen or fixed charge. Both of the channel's faces end in In. The insulator has just enough extra anions to take the electrons of the faces' cut bonds. The insulator was melted and quenched between the faces by the learned potential PET-MAD, with every mass set to 25 u, under restraints that keep the channel whole, its back bonds free of anions, the anions apart and the film unpolarised. Then r²SCAN relaxed it for up to about eight steps at one k-point, with the channel's inner planes held, and lined up the two sides by the potentials at their atoms. The insulator's edges are medians over 6 cells of the glass alone, which PET-MAD quenched and r²SCAN relaxed. They are from PBE0 with 1/ε∞ of exact exchange, in one snapshot of PET-MAD's zero-point and 300 K vibrations. The channel's edges are HSE06's at r²SCAN's lattice, with the valence edge raised as spin–orbit coupling raises r²SCAN's. The code is our DFT code, but for the channel's lattice and spin–orbit shift and the glass's ε∞, which are VASP's. The optical permittivity is from r²SCAN in VASP.", "check_against_measurements": {"summary": "This method failed its check, against internal photoemission from one group on 12 channels and photoemission from seven groups on silicon. Between channels, a change in the insulator's conduction edge over the channel's valence edge was 0.68 eV off (root mean square), where 0.5 was allowed and predicting no change gives 0.70. A change of insulator was 0.69 eV off for electrons, against 0.64, and 0.87 for holes, against 0.92. Without silica, both were about twice as far off as predicting no change. Against internal photoemission, the conduction edges of insulators other than silica lay 0.5 eV too low on silicon, on average, and 0.5 eV too high on germanium. Barriers for holes were 0.7 eV too high on average, and Al₂O₃'s and HfO₂'s on silicon 0.9 to 2.3 eV too high. Nine of the alloy channels weren't compared, SiGe among them. The channel's gap, which the barrier for electrons subtracts, is unchecked, as are the density, the permittivity and the bonds.", "properties": {}}, "caveats": ["The potential feels no long-range field, and it sets where the ions near the interface end up, and so the interface's dipole. Melting eight pairs again in r²SCAN moved their mean barriers by up to 0.7 eV, and the standard errors leave that out.", "A stack has a gap if r²SCAN gives it over 0.3 eV at its one k-point. The others are averaged in, and the mean is unsound if they are the majority.", "By our own rule, a cell is partly crystallised if its cations' strongest Bragg peak is over half a perfect crystal's. Glassy ones have 0.15 to 0.4 of it, and some lie between.", "The hybrid's gaps of these glasses can miss those of real films by about 2 eV either way. Silica's is 9.9 eV against a measured 8.9 (Afanas'ev and Stesmans, 2000)."], "percent_of_stacks_with_a_gap": 80.0, "channel_gap_ev": 0.236, "values": {"electron_barrier_ev": 2.622, "hole_barrier_ev": 3.079, "insulator_gap_ev": 5.937, "density_g_cm3": 3.443, "optical_permittivity": 2.899}, "standard_errors_of_sampling": {"electron_barrier_ev": 0.188, "hole_barrier_ev": 0.203, "insulator_gap_ev": 0.127, "density_g_cm3": 0.045, "optical_permittivity": 0.03}, "standard_deviation_between_stacks_ev": 0.561, "with_the_glass_edges_from": {"r2scan": {"electron_barrier_ev": 1.733, "hole_barrier_ev": 1.403}, "hse06": {"electron_barrier_ev": 2.097, "hole_barrier_ev": 2.181}, "dielectric_dependent_pbe0_at_rest": {"electron_barrier_ev": 2.791, "hole_barrier_ev": 3.187}}, "partly_crystallised_but_counted_with_the_rest": {"stacks": "0 of 10", "cells_of_the_glass": "0 of 6"}, "definitions": "The barrier for holes is the channel's valence edge less the insulator's, and that for electrons is the insulator's conduction edge less the channel's. By our own rule, the glass's valence edge passes over one filled level for every 20 anions, which in oxides usually puts it 0.2 to 0.7 eV under the highest, and with nitrogen can put it further. Its conduction edge passes over up to as many empty levels that are spread over fewer than ten atoms.", "run_times": ["r²SCAN and HSE06 on the channel's crystal in our DFT code (8 atoms): 52 s on 16 vCPUs (AMD EPYC).", "melt, quench and vibrations of the glass with PET-MAD, 6 runs (133 atoms): 1,301 to 3,089 s each on 4 vCPUs (AMD EPYC, Intel Xeon).", "r²SCAN relaxation of the glass in our DFT code, 6 runs (133 atoms): 210 to 521 s each on 16 vCPUs (AMD EPYC, Intel Xeon).", "levels of the glass in our DFT code, once with HSE06 and twice with dielectric-dependent PBE0, 6 runs (133 atoms): 269 to 486 s each on 16 vCPUs (AMD EPYC, Intel Xeon).", "melt and quench of the insulator on the channel with PET-MAD, 10 runs (298 atoms): 1,606 to 2,785 s each on 16 vCPUs (AMD EPYC).", "r²SCAN relaxation of the stack in our DFT code, 10 runs (298 atoms): 265 to 815 s each on 16 vCPUs (AMD EPYC, Intel Xeon)."]}